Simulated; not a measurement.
{"formula": "Mn3FeP4", "space_group": "Pm", "property": "magnetic moments under pressure", "method": {"name": "r²SCAN, from cells of slightly less and more volume with the shape and atoms relaxed, at 0 K", "program": "dft", "known_error": "In our tests of r²SCAN on three strongly magnetic metals, the net moment's fall with pressure was within 12% of the measured one in two of them, but three times too small in YFe₂, and in 29 crystals whose d ln m/d ln V was 1 or more, another meta-GGA found no magnetic order in half, and typically differed by a factor of two in the rest."}, "notes": ["r²SCAN can give V, Cr or Mn moments that are too large, or that the real metal lacks, and may then make it far too soft. In one test, on ten metals in which a third or more of the atoms were of those elements and had at least 1 μB, three bulk moduli were 24 to 43% below the measured ones, and the rest within 18%.", "The remaining notes are on the crystal's structure and ground state.", "r²SCAN puts the magnetic metals Cr, Fe and Co too low in energy beside many of their compounds, so one that has been made can seem unstable, most of all where that element is among its competing phases.", "r²SCAN can give a metal moments that are too large, or that the real one lacks, and can choose the wrong order."], "values": {"log_moment_slope_with_log_volume": 2.45, "hydrostatic_bulk_modulus_GPa": 126}, "structure": {"cell": {"a": 5.198, "b": 3.183, "c": 5.83, "beta": 90.17}, "sites": [["Mn", "1a", 0, 0, 0], ["Mn", "1a", 0.4984, 0, 0.0947], ["Mn", "1b", 0.0085, 0.5, 0.6057], ["Fe", "1b", 0.5082, 0.5, 0.4905], ["P", "1a", 0.3099, 0, 0.7199], ["P", "1a", 0.8126, 0, 0.3755], ["P", "1b", 0.1856, 0.5, 0.2356], ["P", "1b", 0.6943, 0.5, 0.8642]], "relaxed_in": "r²SCAN", "starting_structure": "a calculated one from the Materials Project"}, "ground_state": {"method": "r²SCAN", "program": "dft", "energy_above_hull_meV_per_atom": 4, "magnetic_order": "antiferromagnetic"}, "notes_on_the_results": {"notes": ["With 2% less and more volume (steps of 0.02 in ln V), and the shape and atoms relaxed, in the same magnetic order, the pressure changes by +2.74 and −2.28 GPa, which is a bulk modulus of 126 GPa. Each 1% of volume changes a by 0.28%, b by 0.42% and c by 0.30%, and the angles too.", "The integral of the spin density's size, which is 1.10 μB per atom, changes by −4.68% when squeezed and by +5.12% when stretched, so d ln m/d ln V is 2.45."]}, "run_times": {"this_property": ["r²SCAN relaxation in a fixed cell, 7 runs (16 atoms, 462 k-points, spin-polarised): from 87 s (2 steps) to 2.8 min (4 steps) on 16 vCPUs (AMD EPYC), summing to 15 min."]}}